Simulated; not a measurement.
{"formula": "LaFe2P2", "space_group": "I4/mmm", "property": "Raman spectrum", "method": {"name": "harmonic modes at Γ, from force constants by displacements in r²SCAN", "program": "The DFT code, with our own scripts for the modes and their symmetries", "known_error": "In our tests on 8 metals, half of 23 measured Raman lines were met within 2.1%, but three were 13 to 15% off."}, "notes": ["Only a few kinds of bond are examined in naming a mode's motion, so it may also stretch others.", "The lines' areas aren't calculated.", "The magnetic order has less symmetry than the atoms, and the modes are averaged over its domains, so any splitting that it causes is left out.", "Scattering by magnons is left out.", "The k-points can move a metal's low modes far: in our tests a denser mesh raised one by half in one metal, and made a large imaginary one real in another.", "The remaining notes are on the crystal's structure and ground state.", "r²SCAN puts the magnetic metals Cr, Fe and Co too low in energy beside many of their compounds, so one that has been made can seem unstable, most of all where that element is among its competing phases.", "In square sheets of Fe in tetrahedra, r²SCAN gives moments that are too large, and often a gap. Real crystals with such sheets are mostly metals, with smaller moments or, as in FeSe and LiFeAs, no magnetic order.", "r²SCAN can give a metal moments that are too large, or that the real one lacks, and can choose the wrong order."], "caution": "Some of these results are doubtful; see the notes after them.", "values": {"lines_allowed_by_symmetry": 4, "strongest_line_cm-1": null, "strongest_line_percent_of_area": null, "strongest_line_efficiency_1e-9_per_cm_per_sr": null, "total_efficiency_1e-9_per_cm_per_sr": null, "lines": [{"frequency_cm-1": 173, "symmetry": "Eg", "kinetic_energy_and_motion": "Fe 60%, P 40%"}, {"frequency_cm-1": 227, "symmetry": "B1g", "kinetic_energy_and_motion": "Fe 100%"}, {"frequency_cm-1": 302, "symmetry": "A1g", "kinetic_energy_and_motion": "P 100%"}, {"frequency_cm-1": 352, "symmetry": "Eg", "kinetic_energy_and_motion": "P 60%, Fe 40%; stretches Fe–P"}], "optical_modes_by_where_symmetry_allows_them": {"Raman": "A1g + B1g + 2Eg", "infrared": "2A2u + 2Eu"}}, "structure": {"cell": {"a": 3.807, "c": 11.661}, "sites": [["La", "2a", 0, 0, 0], ["Fe", "4d", 0, 0.5, 0.25], ["P", "4e", 0, 0, 0.3578]], "relaxed_in": "r²SCAN", "starting_structure": "a calculated one from the Materials Project"}, "ground_state": {"method": "r²SCAN", "program": "dft", "energy_above_hull_meV_per_atom": 7, "magnetic_order": "antiferromagnetic"}, "notes_on_the_results": {"notes": ["In frozen waves, with the same functional and other k-points, the mode nearest to the one at 173 cm⁻¹ lies at 202, so that frequency is doubtful.", "In r²SCAN the crystal has no gap, so any laser would be in resonance.", "A separate calculation of its harmonic spectrum, by frozen waves, found no imaginary mode at its own wavevectors.", "The remaining notes are on the crystal's structure and ground state.", "In its magnetic order, a distortion strains the crystal by up to 1.5%, which is averaged out in the structure that is given."]}, "run_times": {"this_property": ["r²SCAN finite-difference Γ-point phonons with their ground state (10 atoms, 640 k-points, spin-polarised): 18 min on 16 vCPUs (Intel Xeon)."]}}